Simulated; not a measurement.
{"formula": "LaYC", "space_group": "P3m1", "property": "orbital make-up of the electronic states", "method": {"name": "r²SCAN+rVV10, with Löwdin's projections of the states", "program": "our DFT code", "known_error": "In our tests on 61 crystals, our DFT code and VASP agreed within 0.05 eV on a centre and 1 point on a share nine times in ten, but another choice of orbitals often changes a share by 10 to 60% of itself, and typically moves a centre by 0.1 eV, or by 0.3 for an early metal's d and 0.7 for a metal's p."}, "notes": ["Our DFT code projects the states on free atoms' orbitals, made orthogonal by Löwdin's method, and our own script averages over energy, so counts and shares are approximate.", "A shell's centre is the mean energy of the middle 80% of its filled states, over all its element's atoms, and its marks are the means around their 10% and 90% points. Its count includes its share of the bonds, so a formally empty shell has one too.", "Energies are from the Fermi level, and states are counted down to −12 eV, or −17 for La 5d, Y 4d and C 2p. A shell may have gaps between its marks, so its centre is a mean and needn't be a level. Weight in a distant band can pull a mark far out, and the centre too.", "Densities of states are of both spins, and are converged to about 5%, except beside narrow peaks and in dips. Those at the Fermi level are averaged over about 0.1 eV, so beside a steep edge they take in its tail.", "The rest of the states lies in shells that aren't named, such as most elements' outer s, or in no orbital, as between the atoms. Most metals' empty p shells aren't projected on, so their neighbours' counts and shares take in part of that weight.", "The d shells of La and Y are wide enough to take in part of the neighbours' states, so their weight in the filled states and at the Fermi level can be too high.", "The f shell of La is empty in the free atom, so its count is mixed in from other states, and its weight in the filled states and at the Fermi level depends much on the projection."], "values": {"filled_shells": {"La 5d": {"electrons_per_atom": 2.2, "centre_eV": null, "lower_mark_eV": null, "upper_mark_eV": -0.4}, "La 4f": {"electrons_per_atom": 0.2, "centre_eV": -1.8, "lower_mark_eV": -5.7, "upper_mark_eV": -0.4}, "Y 4d": {"electrons_per_atom": 1.8, "centre_eV": null, "lower_mark_eV": null, "upper_mark_eV": -0.3}, "C 2p": {"electrons_per_atom": 3.2, "centre_eV": -2.1, "lower_mark_eV": -3.1, "upper_mark_eV": -1.4}}, "states_at_the_fermi_level_per_eV_per_atom": 0.69, "mean_states_per_eV_per_atom_in_ranges_from_the_fermi_level": {"−1.5 to 0 eV": 0.44, "−0.3 to 0 eV": 0.49, "0 to 0.3 eV": 1.28, "0 to 1.5 eV": 0.92}, "shares_at_the_fermi_level_percent": {"Y 4d": 38, "La 5d": 36, "C 2p": 6, "La 4f": 4, "the rest": 15}, "states_at_the_fermi_level_per_eV_per_atom_of_its_element": {"La 5d": 0.75, "La 4f": 0.076, "Y 4d": 0.79, "C 2p": 0.13}}, "structure": {"cell": {"a": 3.638, "c": 6.612}, "sites": [["La", "1a", 0, 0, 0], ["Y", "1b", "1/3", "2/3", 0.4246], ["C", "1c", "2/3", "1/3", 0.2296]], "relaxed_in": "r²SCAN+rVV10", "starting_structure": "a calculated one from the Alexandria database"}, "ground_state": {"method": "r²SCAN+rVV10", "program": "our DFT code", "energy_above_hull_meV_per_atom": 46, "magnetic_order": "none"}, "notes_on_the_results": {"notes": ["Part of La 5d lies far down, among the s bands, which pull its lower mark down to −6.9 eV, and can pull its centre too, which comes out at −1.98 eV, so neither is given as a value.", "Part of Y 4d lies far down, among the s bands, which pull its lower mark down to −7.3 eV, and can pull its centre too, which comes out at −2.05 eV, so neither is given as a value.", "Within 1.5 eV of the Fermi level the density of states, per eV and atom and averaged over about 0.1 eV, is highest (1.50) at +0.25 eV. It stays above half of that from +0.03 to +0.42 eV. Within 1.5 eV of the Fermi level it is lowest (0.086) at −1.45 eV."]}, "run_times": {"this_property": ["Our DFT code, r²SCAN+rVV10 single point with density of states (3 atoms, 726 k-points, 4,410-point k-mesh for the density of states): 32 s on 4 vCPUs (AMD EPYC)."]}}